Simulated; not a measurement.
{"formula": "V12GaSn3", "space_group": "Pmmm", "property": "electric field gradients and quadrupole couplings", "method": {"name": "r²SCAN", "program": "dft", "known_error": "In our tests on 74 crystals, none a known magnet or with a U, 83 quadrupole couplings lay typically 10% from the measured ones, but small ones can be far off, and in four salts with nearly degenerate d orbitals Fe's Mössbauer splittings were mostly 1.6 to 3 times too large."}, "notes": ["The gradients are for atoms at rest. Vzz is the tensor's principal value of largest size. A coupling is the size of eQVzz/h, for the isotope's tabulated quadrupole moment Q (Stone, IAEA, INDC(NDS)-0833, 2021). A site's number counts its element's sites in the structure's order.", "Spin–orbit coupling is left out, which can move the gradients at and beside Sn. In our tests it moved some heavy elements' by next to nothing, and Bi's in Bi₂Se₃ by over half.", "The remaining notes are on the crystal's structure and ground state.", "r²SCAN can give a metal moments that are too large, or that the real one lacks, and can choose the wrong order."], "caution": "Some of these results are doubtful; see the notes after them.", "structure": {"cell": {"a": 4.96, "b": 4.957, "c": 9.965}, "sites": [["V", "2i", 0.2591, 0, 0], ["V", "2j", 0.2482, 0, 0.5], ["V", "2r", 0, 0.5, 0.1207], ["V", "2r", 0, 0.5, 0.3739], ["V", "4v", 0.5, 0.2537, 0.242], ["Ga", "1f", 0.5, 0.5, 0], ["Sn", "1h", 0.5, 0.5, 0.5], ["Sn", "2q", 0, 0, 0.2489]], "relaxed_in": "r²SCAN", "starting_structure": "a calculated one from the Alexandria database"}, "values": {"sites": {"V1": {"Vzz_1e21_V_per_m2": -1.11, "asymmetry": 0.7, "isotope": "51V", "quadrupole_coupling_size_MHz": 1.4, "highest_NQR_line_MHz": 0.284}, "V2": {"Vzz_1e21_V_per_m2": -1.31, "asymmetry": 0.82, "isotope": "51V", "quadrupole_coupling_size_MHz": 1.64, "highest_NQR_line_MHz": 0.326}, "V3": {"Vzz_1e21_V_per_m2": 1.41, "asymmetry": 0.91, "isotope": "51V", "quadrupole_coupling_size_MHz": 1.78, "highest_NQR_line_MHz": 0.346}, "V4": {"Vzz_1e21_V_per_m2": -2.35, "asymmetry": 0.32, "isotope": "51V", "quadrupole_coupling_size_MHz": 2.95, "highest_NQR_line_MHz": 0.626}, "V5": {"Vzz_1e21_V_per_m2": -1.33, "asymmetry": 0.64, "isotope": "51V", "quadrupole_coupling_size_MHz": 1.67, "highest_NQR_line_MHz": 0.341}, "Ga": {"Vzz_1e21_V_per_m2": -1.54, "asymmetry": 0.65, "Vzz_axis": "at 33° to its shortest bond (to V)", "isotope": "69Ga", "quadrupole_coupling_size_MHz": 6.38, "highest_NQR_line_MHz": 3.41}, "Sn1": {"Vzz_1e21_V_per_m2": 3.72, "asymmetry": 0.12}, "Sn2": {"Vzz_1e21_V_per_m2": 1.39, "asymmetry": 0.58}}}, "ground_state": {"method": "r²SCAN", "program": "dft", "energy_above_hull_meV_per_atom": 20, "magnetic_order": "antiferromagnetic"}, "notes_on_the_results": {"notes": ["By Löwdin's projections, Ga's p orbital along the axis of Vzz holds 1.01 electrons, and the two across it 0.99 each on average. These counts move charge from anions to cations, so they compare only between sites with like neighbours, and to about 0.03 electron. In our tests an imbalance of under 0.2 electron followed the gradient poorly.", "At V1, V2, V3, V4, V5, Sn1 and Sn2, a coarser mesh of k-points may change the gradient by up to a quarter, or by 0.04 × 10²¹ V/m² where it is small.", "The gradients are those of the magnetic state, whose order, uneven filling of the orbitals or slight distortion can give a site a gradient or an asymmetry that the structure's symmetry forbids. Where it makes a site's atoms differ, the largest is given. Vzz runs from −1.33 to −1.20 at V5. An NQR line leaves out the hyperfine field of that order, which would split it.", "Where the asymmetry is near 1, Vzz's sign and axis say little.", "The remaining notes are on the crystal's structure and ground state.", "In its magnetic order, a distortion shifts atoms by up to 0.06 Å, which is averaged out in the structure that is given."]}, "run_times": {"this_property": ["r²SCAN single point with electric field gradients, 2 runs (16 atoms, spin-polarised): 4.1 min (360 k-points) and 7.7 min (800 k-points) on 16 vCPUs (AMD EPYC).", "r²SCAN single point (16 atoms, 360 k-points, spin-polarised): 5.1 min on 16 vCPUs (AMD EPYC).", "Together these used 4.5 vCPU-hours."]}}